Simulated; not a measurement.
{"formula": "RbC4O2N2H3S", "space_group": "C2/m", "property": "orbital make-up of the electronic states", "method": {"name": "r²SCAN, with Löwdin's projections of the states", "program": "our DFT code", "known_error": "In our tests on 61 crystals, our DFT code and VASP agreed within 0.05 eV on a centre and 1 point on a share nine times in ten, but another choice of orbitals often changes a share by 10 to 60% of itself, and typically moves a centre by 0.1 eV, or by 0.3 for an early metal's d and 0.7 for a metal's p."}, "notes": ["Our DFT code projects the states on free atoms' orbitals, made orthogonal by Löwdin's method, and our own script averages over energy, so counts and shares are approximate.", "A shell's centre is the mean energy of the middle 80% of its filled states, over all its element's atoms, and its marks are the means around their 10% and 90% points. Its count includes its share of the bonds, so a formally empty shell has one too.", "Energies are from the valence-band top, and states are counted down to −12 eV, or −17 for Rb 4p. A shell may have gaps between its marks, so its centre is a mean and needn't be a level. Weight in a distant band can pull a mark far out, and the centre too.", "The shares of the highest filled and the lowest empty state are means over any states that are degenerate with them. Those within 0.3 eV can differ, since a flatter band nearby can outweigh that state.", "The rest of the states lies in shells that aren't named, such as most elements' outer s, or in no orbital, as between the atoms. Most metals' empty p shells aren't projected on, so their neighbours' counts and shares take in part of that weight.", "These states are calculated without spin–orbit coupling, which would split Rb 4p.", "The remaining notes are on the crystal's structure and ground state.", "The gap in r²SCAN is typically 20 to 30% too narrow, by our tests."], "caution": "Some of these results are doubtful; see the notes after them.", "values": {"filled_shells": {"Rb 4p": {"electrons_per_atom": 6.0, "centre_eV": -10.02, "lower_mark_eV": -10.2, "upper_mark_eV": -9.8}, "C 2p": {"electrons_per_atom": 2.3, "centre_eV": -6.15, "lower_mark_eV": -10.6, "upper_mark_eV": -1.3}, "O 2p": {"electrons_per_atom": 4.8, "centre_eV": -3.67, "lower_mark_eV": -7.3, "upper_mark_eV": -1.2}, "N 2p": {"electrons_per_atom": 3.7, "centre_eV": -6.77, "lower_mark_eV": -11.5, "upper_mark_eV": -1.8}, "H 1s": {"electrons_per_atom": 0.6, "centre_eV": -7.62, "lower_mark_eV": -10.9, "upper_mark_eV": -5.0}, "S 3p": {"electrons_per_atom": 4.5, "centre_eV": -1.59, "lower_mark_eV": -5.2, "upper_mark_eV": -0.5}}, "shares_within_0.3_eV_of_the_valence_band_top_percent": {"C 2p": 43, "S 3p": 30, "O 2p": 16, "N 2p": 9, "the rest": 2}, "shares_within_0.3_eV_of_the_conduction_band_bottom_percent": {"C 2p": 56, "N 2p": 17, "S 3p": 13, "O 2p": 3, "H 1s": 1, "the rest": 10}, "shares_of_the_highest_filled_state_percent": {"C 2p": 41, "S 3p": 34, "O 2p": 16, "N 2p": 7, "the rest": 1}, "shares_of_the_lowest_empty_state_percent": {"C 2p": 57, "N 2p": 18, "S 3p": 12, "O 2p": 3, "H 1s": 1, "the rest": 9}}, "structure": {"cell": {"a": 7.691, "b": 11.765, "c": 7.581, "beta": 100.38}, "sites": [["Rb", "4g", 0, 0.2501, 0], ["C", "4i", 0.1763, 0, 0.7187], ["C", "4i", 0.2737, 0, 0.3825], ["C", "8j", 0.2075, 0.1032, 0.6396], ["O", "8j", 0.197, 0.2003, 0.7077], ["N", "8j", 0.2447, 0.4025, 0.5295], ["H", "4i", 0.1381, 0, 0.8487], ["H", "8j", 0.2258, 0.3268, 0.5931], ["S", "4i", 0.3151, 0, 0.1709]], "relaxed_in": "r²SCAN", "starting_structure": "a measured one from the Crystallography Open Database"}, "ground_state": {"method": "r²SCAN", "program": "our DFT code", "energy_above_hull_meV_per_atom": 78, "magnetic_order": "none"}, "notes_on_the_results": {"notes": ["What a shell has below the lowest energy that is counted, as in the 2s bands of N, O and F, is left out, so its count can be short. That limit may run through a band here, so the marks and centres of C 2p, N 2p and H 1s may depend on it.", "The highest energy at which Rb 4p holds most of the states is −9.80 eV, with no empty range between that and the next filled states."]}, "run_times": {"this_property": ["Our DFT code, r²SCAN single point with density of states (26 atoms, 4×4×4 k-mesh, 648-point k-mesh for the density of states): 50 s on 16 vCPUs (AMD EPYC)."]}}